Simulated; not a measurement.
{"formula": "Sc5Sn4", "space_group": "P6_3/mcm", "property": "Bader charges", "method": {"name": "r²SCAN, with Bader's analysis of the density", "program": "our DFT code", "known_error": "In our tests on over 100 crystals, our DFT code's and VASP's mean charges of an element differed by 0.01 e in the median, and by about 0.3 e at most, in perchlorates, where our DFT code's match a calculation with all the electrons."}, "notes": ["Sites are numbered by element in the order of the structure's list, and are given only where an element's atoms differ by 0.05 e or more.", "A Bader charge is not an oxidation state: in a salt it's usually smaller, and in an alloy it also counts how the atoms share the space.", "Our own script averages the atoms' charges, and gives any maximum of the density on a bond between two like atoms of a non-metal or metalloid to those atoms.", "Electrons between the atoms, as in an electride, count as an atom's unless the density has a maximum there.", "The values leave out spin–orbit coupling."], "caution": "The crystal's structure or ground state is in some doubt; see the notes after the results.", "values": {"mean_charges_e": {"Sc": 1.39, "Sn": -1.73}, "charges_of_unlike_sites_e": {"Sc1": 1.32, "Sc2": 1.43, "Sn1": -1.28, "Sn2": -1.88}, "mean_basin_volumes_Å3": {"Sc": 13.2, "Sn": 35.4}}, "structure": {"cell": {"a": 8.816, "c": 6.163}, "sites": [["Sc", "4d", "1/3", "2/3", 0], ["Sc", "6g", 0.2715, 0, 0.25], ["Sn", "2b", 0, 0, 0], ["Sn", "6g", 0.6106, 0, 0.25]], "relaxed_in": "r²SCAN", "starting_structure": "a calculated one from the Open Quantum Materials Database"}, "ground_state": {"method": "r²SCAN", "program": "our DFT code", "energy_above_hull_meV_per_atom": 42, "magnetic_order": "antiferromagnetic"}, "notes_on_the_results": {"notes": ["The remaining notes are on the crystal's structure and ground state.", "Another structure of this formula, one built by analogy with a form of Y₅Sn₄, in space group Pnma, lies 39 meV per atom below the crystal.", "DFT often gives a metal weak moments that the real one lacks, so this one's may not be real."]}, "run_times": {"this_property": ["Our DFT code, r²SCAN single point with Bader charges (18 atoms, 288 k-points, spin-polarised): 93 s on 16 vCPUs (AMD EPYC)."]}}